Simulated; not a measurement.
{"formula": "K2B12H12", "space_group": "Fm-3", "property": "orbital make-up of the electronic states", "method": {"name": "r²SCAN, with Löwdin's projections of the states", "program": "our DFT code", "known_error": "In our tests on 61 crystals, our DFT code and VASP agreed within 0.05 eV on a centre and 1 point on a share nine times in ten, but another choice of orbitals often changes a share by 10 to 60% of itself, and typically moves a centre by 0.1 eV, or by 0.3 for an early metal's d and 0.7 for a metal's p."}, "notes": ["Our DFT code projects the states on free atoms' orbitals, made orthogonal by Löwdin's method, and our own script averages over energy, so counts and shares are approximate.", "A shell's centre is the mean energy of the middle 80% of its filled states, over all its element's atoms, and its marks are the means around their 10% and 90% points. Its count includes its share of the bonds, so a formally empty shell has one too.", "Energies are from the valence-band top, and states are counted down to −12 eV, or −17 for K 3p and B 2p. A shell may have gaps between its marks, so its centre is a mean and needn't be a level. Weight in a distant band can pull a mark far out, and the centre too.", "The shares of the highest filled and the lowest empty state are means over any states that are degenerate with them. Those within 0.3 eV can differ, since a flatter band nearby can outweigh that state.", "The remaining notes are on the crystal's structure and ground state.", "The gap in r²SCAN is typically 20 to 30% too narrow, by our tests."], "caution": "Some of these results are doubtful; see the notes after them.", "structure": {"cell": {"a": 10.551}, "sites": [["K", "8c", 0.25, 0.25, 0.25], ["B", "48h", 0, 0.0837, 0.1363], ["H", "48h", 0, 0.1414, 0.2339]], "relaxed_in": "r²SCAN", "starting_structure": "a measured one from the Crystallography Open Database"}, "values": {"filled_shells": {"K 3p": {"electrons_per_atom": 6.0, "centre_eV": -11.54, "lower_mark_eV": -11.6, "upper_mark_eV": -11.5}, "B 2p": {"electrons_per_atom": 2.5, "centre_eV": -2.2, "lower_mark_eV": -7.8, "upper_mark_eV": -0.1}, "H 1s": {"electrons_per_atom": 1.0, "centre_eV": -2.41, "lower_mark_eV": -5.5, "upper_mark_eV": -0.2}}, "shares_within_0.3_eV_of_the_valence_band_top_percent": {"B 2p": 84, "H 1s": 14, "the rest": 1}, "shares_within_0.3_eV_of_the_conduction_band_bottom_percent": {"H 1s": 16, "B 2p": 11, "the rest": 74}, "shares_of_the_highest_filled_state_percent": {"B 2p": 73, "H 1s": 26, "the rest": 1}, "shares_of_the_lowest_empty_state_percent": {"H 1s": 16, "B 2p": 9, "the rest": 75}}, "ground_state": {"method": "r²SCAN", "program": "our DFT code", "energy_above_hull_meV_per_atom": 0, "magnetic_order": "none"}, "notes_on_the_results": {"notes": ["The highest energy at which K 3p holds most of the states is −11.52 eV, and the next band begins 2.40 eV above that.", "The rest of the states lies in shells that aren't named, such as most elements' outer s, or in no orbital, as between the atoms. At the conduction-band bottom it is so large that the named shells are a poor description. Most metals' empty p shells aren't projected on, so their neighbours' counts and shares take in part of that weight."]}, "run_times": {"this_property": ["Our DFT code, r²SCAN single point with density of states (26 atoms, 4×4×4 k-mesh, 9×9×9 k-mesh for the density of states): 7 s on 16 vCPUs (AMD EPYC)."]}}